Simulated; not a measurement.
{"formula": "FeOCl", "space_group": "Pmmn", "property": "the band gap in LAK, TASK, mTASK or HLE17, semilocal stand-ins for a hybrid", "method": {"name": "a meta-GGA made for gaps, starting from the crystal as relaxed in r²SCAN+U+rVV10 (U = 2.5 eV on Fe)", "program": "VASP 6.6.1", "settings": {"functional": "mTASK"}, "run_in": "mTASK", "in_general": "Each meta-GGA is self-consistent on the ground state's structure and magnetic order, without spin–orbit coupling. In our tests against measured gaps, mean errors for s–p semiconductors and wide-gap insulators were: TASK +0.1 and −0.5 eV, mTASK +0.4 and +0.5, LAK −0.2 and −2.4, HLE17 −0.3 and −1.7, and r²SCAN −0.6 and −2.5. All were low for oxides with empty d shells, and TASK averaged −0.7 in oxides and fluorides. VASP gives the levels, and our own scripts find the band edges. Any check in GPAW calls Libxc through a wrapper of our own for LAK and HLE17, and makes some of its PAW files afresh."}, "values": {"band_gap_in_mTASK_in_eV": 2.58, "excess_of_the_least_direct_gap_over_the_band_gap_in_mTASK_in_eV": 0.02}, "structure": {"origin_choice": 2, "cell": {"a": 3.297, "b": 3.779, "c": 7.9}, "sites": [["Fe", "2a", 0.25, 0.25, 0.1155], ["O", "2b", 0.25, 0.75, 0.048], ["Cl", "2b", 0.25, 0.75, 0.668]], "relaxed_in": "r²SCAN+U+rVV10 (U = 2.5 eV on Fe)", "starting_structure": "a measured one from the Crystallography Open Database"}, "notes_on_the_results": {"notes": ["Band gap in mTASK, by VASP, on the structure and in the magnetic order that r²SCAN+U+rVV10 gave: 2.58 eV, indirect. The least direct gap is 2.59 eV. That is in the zone of the magnetic cell, which is twice as large as the crystal's primitive cell and folds its bands.", "Band gap in r²SCAN+U+rVV10 itself, by our DFT code in the ground state: 2.14 eV, indirect.", "Moments within atomic spheres in mTASK: Fe 3.99 μB (r²SCAN+U+rVV10 has 3.89), O 0.18 μB (r²SCAN+U+rVV10 has 0.18), Cl 0.15 μB (r²SCAN+U+rVV10 has 0.18)."]}, "run_times": {"this_calculation": ["VASP, mTASK ground state and band-edge search, including its r²SCAN start (12 atoms, 63 k-points, spin-polarised): 24 min on 16 vCPUs (AMD EPYC)."]}}